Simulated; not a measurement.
{"formula": "MnPt3Al2", "space_group": "Imma", "property": "altermagnetism and spin splitting", "method": {"name": "r²SCAN", "program": "dft", "known_error": "Its classing of a given order agreed with a second analysis for all 137 antiferromagnets in our tests, so it is as sure as the calculated order and structure."}, "notes": ["The values leave out spin–orbit coupling.", "The remaining notes are on the crystal's structure and ground state.", "r²SCAN can give a metal moments that are too large, or that the real one lacks, and can choose the wrong order."], "structure": {"cell": {"a": 4.062, "b": 7.079, "c": 12.057}, "sites": [["Mn", "4e", 0, 0.25, 0.1743], ["Pt", "4a", 0, 0, 0], ["Pt", "8h", 0, 0.0238, 0.6643], ["Al", "4e", 0, 0.25, 0.4873], ["Al", "4e", 0, 0.25, 0.8378]], "relaxed_in": "r²SCAN", "starting_structure": "a calculated one from the Alexandria database"}, "values": {"is_altermagnet": false, "largest_spin_moment_within_a_sphere_μB": 4.05}, "ground_state": {"method": "r²SCAN", "program": "dft", "energy_above_hull_meV_per_atom": 38, "magnetic_order": "antiferromagnetic"}, "notes_on_the_results": {"notes": ["In the calculated order, spins are opposed in all of the Mn–Mn pairs at 2.73 Å. The real crystal's pattern can be another.", "It isn't an altermagnet, since an inversion takes one spin's atoms to the other's, which makes the two spins' bands the same at every k-point. None of the orders that were searched is one."]}}